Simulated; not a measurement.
{"formula": "TaPt2Zn2", "space_group": "Cmmm", "property": "plasma frequency and Fermi velocity", "method": {"name": "r²SCAN", "program": "The DFT code and BoltzTraP2 26.3.1", "known_error": "In our tests on 28 metals, its plasma frequencies missed the measured ones by 13% in the median and were mostly too high, most of all in the magnets Fe and FeSn, at 1.7 and 2.6 times the measured."}, "notes": ["BoltzTraP2 interpolated the bands from 469 irreducible k-points. The sums over the Fermi surface are at 300 K, without spin–orbit coupling. The plasma frequency is Drude's, unscreened. All electrons are taken to have one mean free path λ, which isn't calculated. Correlations that make electrons heavier are left out."], "values": {"plasma_frequency_eV": 5.61, "rms_fermi_velocity_1e5_m_per_s": 7.62, "resistivity_times_mean_free_path_1e-16_ohm_m2": 12.5, "lowest_plasma_frequency_eV": 3.13, "highest_plasma_frequency_eV": 6.63, "resistivity_times_mean_free_path_along_best_axis_1e-16_ohm_m2": 8.82, "resistivity_times_mean_free_path_along_worst_axis_1e-16_ohm_m2": 40.7}, "structure": {"cell": {"a": 4.023, "b": 13.49, "c": 2.754}, "sites": [["Ta", "2a", 0, 0, 0], ["Pt", "4j", 0, 0.3918, 0.5], ["Zn", "4i", 0, 0.2004, 0]], "relaxed_in": "r²SCAN", "starting_structure": "a calculated one from the Alexandria database"}, "ground_state": {"method": "r²SCAN", "program": "dft", "energy_above_hull_meV_per_atom": 96, "magnetic_order": "none"}, "notes_on_the_results": {"notes": ["The plasma frequency is 6.63 eV along a, 6.37 along c and 3.13 along b, with a root mean square of 5.61. On their own k-mesh, these sums have 0.31 states per eV and atom at the Fermi level.", "The resistivity times λ is 8.82 × 10⁻¹⁶ Ω m² along a, 9.75 along c and 40.7 along b, with a harmonic mean of 12.5."]}, "run_times": {"this_property": ["r²SCAN single point with band energies, 3 runs (5 atoms, 560 k-points): from 10 s (bands at 175 k-points) to 18 s (bands at 320 k-points) on 4 vCPUs, summing to 39 s.", "BoltzTraP2, band interpolation and Boltzmann transport, 2 runs (5 atoms): 11 s (4 bands, 175 irreducible k-points) and 11 s (5 bands, 469 irreducible k-points) on 4 vCPUs (AMD EPYC).", "Together these used 4.1 vCPU-minutes."]}}